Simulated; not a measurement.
{"formula": "KOH", "space_group": "P2_1/c", "property": "Seebeck coefficient against doping and temperature", "of": {"carriers": "holes"}, "method": {"name": "Boltzmann equation at a constant relaxation time, on HSE06's bands with spin–orbit coupling, as our own script fitted them to its levels and r²SCAN's", "program": "The DFT code and BoltzTraP2 26.3.1", "known_error": "In our only tests with gaps over 1 eV in r²SCAN, on three oxides and TiCoSb, whose gaps reach 2.2 eV, it fell short of all 14 measured coefficients, typically by a third."}, "notes": ["BoltzTraP2 interpolated the bands from 183 k-points that symmetry leaves distinct, and misses further points near the edges by about 1 meV.", "Each mass is that of one parabolic band with as many holes and the same conductivity or Seebeck coefficient.", "While one sign of carrier conducts, the coefficient depends on how the relaxation time changes with energy, and not on its length. The second set of values has scattering in proportion to the density of states, which in doped crystals missed measurements by more, nearly always falling short, and sometimes had the wrong sign.", "The highest power factor is sought among the dopings of 10¹⁷ to 10²¹ per cm³ that give the coefficient the carriers' own sign, and leave the Fermi level within 0.5 eV of the gap.", "Doping only moves the Fermi level in the static crystal's bands, which is crude at 10²¹ per cm³. Phonon drag and polarons are left out, and whether the crystal can be so doped or so heated isn't calculated.", "The remaining notes are on the crystal's structure and ground state.", "The gap in r²SCAN is typically 20 to 30% too narrow, by our tests."], "caution": "Some of these results are doubtful; see the notes after them.", "values": {"net_doping_per_cm3": [1e+18, 1e+19, 1e+20, 1e+21], "seebeck_coefficient_microvolt_per_K": {"300 K": [674, 476, 278, 91], "600 K": [735, 537, 338, 143], "900 K": [778, 580, 382, 187]}, "seebeck_coefficient_with_scattering_by_density_of_states_microvolt_per_K": {"300 K": [649, 451, 257, 77], "600 K": [711, 513, 315, 116], "900 K": [748, 550, 352, 153]}, "seebeck_coefficient_by_axis_microvolt_per_K": {"best conducting": {"300 K": [676, 478, 280, 92], "600 K": [733, 534, 336, 138], "900 K": [770, 571, 373, 175]}, "second": {"300 K": [673, 474, 277, 89], "600 K": [739, 541, 343, 152], "900 K": [792, 594, 396, 204]}, "third": {"300 K": [600, 401, 204, 40], "600 K": [736, 539, 347, 226], "900 K": [920, 722, 528, 363]}}, "conductivity_over_relaxation_time_1e18_per_ohm_m_s": {"300 K": [0.011, 0.11, 1.0, 9.7], "600 K": [0.009, 0.09, 0.89, 8.0], "900 K": [0.0064, 0.064, 0.63, 5.6]}, "conductivity_over_relaxation_time_by_axis_1e18_per_ohm_m_s": {"best conducting": {"300 K": [0.021, 0.21, 2.1, 19], "600 K": [0.018, 0.18, 1.7, 16], "900 K": [0.012, 0.12, 1.2, 11]}, "second": {"300 K": [0.011, 0.11, 1.1, 9.7], "600 K": [0.0092, 0.091, 0.91, 8.2], "900 K": [0.0068, 0.068, 0.68, 6.1]}, "third": {"300 K": [0.0002, 0.002, 0.018, 0.076], "600 K": [0.00011, 0.0011, 0.011, 0.084], "900 K": [0.00011, 0.0011, 0.011, 0.11]}}, "fermi_level_below_the_valence_band_top_eV": {"300 K": [-0.14, -0.08, -0.02, 0.08], "600 K": [-0.34, -0.22, -0.1, 0.05], "900 K": [-0.56, -0.38, -0.2, -0.01]}, "conductivity_mass_in_electron_masses": {"300 K": [2.7, 2.7, 2.7, 2.9], "600 K": [3.1, 3.1, 3.2, 3.5], "900 K": [4.4, 4.4, 4.4, 5.0]}, "seebeck_mass_in_electron_masses": {"300 K": [4.1, 4.1, 4.0, 3.2], "600 K": [3.2, 3.2, 3.2, 2.8], "900 K": [3.0, 3.0, 3.0, 2.9]}, "highest_power_factor_over_relaxation_time_1e10_W_per_m_K2_s": {"300 K": 11, "600 K": 17, "900 K": 20}, "doping_at_that_power_factor_per_cm3": {"300 K": 4e+20, "600 K": 6e+20, "900 K": 1e+21}, "seebeck_coefficient_at_that_power_factor_microvolt_per_K": {"300 K": 169, "600 K": 181, "900 K": 190}, "gap_of_these_bands_eV": 5.6}, "structure": {"cell": {"a": 5.607, "b": 3.966, "c": 7.843, "beta": 110.81}, "sites": [["K", "4e", 0.2202, 0.2486, 0.4307], ["O", "4e", 0.2889, 0.7309, 0.1992], ["H", "4e", 0.4319, 0.6128, 0.733]], "relaxed_in": "r²SCAN", "starting_structure": "a measured one, of the deuterated compound, from the Crystallography Open Database"}, "ground_state": {"method": "r²SCAN", "program": "dft", "energy_above_hull_meV_per_atom": 0, "magnetic_order": "none"}, "notes_on_the_results": {"notes": ["The bands are r²SCAN's, corrected by a fit to HSE06's own levels at 63 k-points. Near the edges the fit misses a point that is left out of it by about 2 meV, on average.", "The bands have a gap of 5.60 eV, against a gap of 4.56 eV in r²SCAN with spin–orbit coupling.", "Within 0.3 eV of their top, the valence bands have maxima at the zone-boundary point k = (0.5, 0, 0) (one valley) and at the zone-boundary point k = (0.5, 0, 0) (one valley, 0.26 eV lower). Here k is in the reciprocal axes of the conventional cell. Valleys with a barrier of under 15 meV between them count as one.", "The values without an axis are for grains of all orientations side by side. In so low a symmetry the axes are the conductivity's principal ones, which are found anew at each doping and temperature. It can conduct under 5% as well along the third as it does at best, so the coefficient there is of little use."]}, "run_times": {"this_property": ["r²SCAN+SOC single point with band energies, 5 runs (12 atoms, 60 k-points): from 6 s (bands at 10 k-points) to 13 s (bands at 101 k-points) on 16 vCPUs (AMD EPYC), summing to 46 s.", "Gaussian-process model of a hybrid's correction to the bands, 3 runs: 1 to 2 s each on 4 vCPUs (Intel Xeon), summing to 5 s.", "HSE06+SOC single point with band energies, 2 runs (12 atoms, 36 k-points, light settings): 51 s (bands at 20 k-points) and 56 s (bands at 27 k-points) on 16 vCPUs (AMD EPYC).", "BoltzTraP2, band interpolation and Boltzmann transport (12 atoms, 9 bands, 183 irreducible k-points): 6 s on 4 vCPUs (Intel Xeon).", "BoltzTraP2, band interpolation and search for valleys (12 atoms, 9 bands, 183 irreducible k-points): 3 s on 4 vCPUs (Intel Xeon).", "Together these used 42 vCPU-minutes."]}}